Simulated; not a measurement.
{"formula": "La2ZnNiO6", "space_group": "R-3", "property": "spin–orbit splittings at the band edges", "method": {"name": "r²SCAN with spin–orbit coupling", "program": "dft", "known_error": "In our tests on 11 semiconductors with no atom heavier than tellurium, r²SCAN's split-off energies were typically 5% under the measured ones (in Carrier and Wei, arXiv:cond-mat/0403409), while its gaps are usually too narrow, and its spin splittings have had only one test against measurement (Sakano et al., arXiv:1205.3005)."}, "notes": ["The bands, and so the gap, were made self-consistent with spin–orbit coupling, with no atom moved.", "The crystal has an inversion, which with time reversal keeps every level twofold, so no band's spins are split.", "Coordinates of k are in the reciprocal axes of the conventional cell.", "The remaining notes are on the crystal's structure and ground state.", "In a compound of low-spin Fe, Co or Ni without moments, the gap in r²SCAN+U can be too wide as well as too narrow."], "values": {"r²SCAN_gap_without_the_coupling_eV": 1.26, "r²SCAN_gap_with_the_coupling_eV": 1.26, "valence_top_at": "near k = (0.23, 0.19, 0.05)", "conduction_bottom_at": "zone-boundary point k = (0, 0.5, 1)", "valence_spin_splitting_meV": 0, "valence_spin_splitting_coefficient_α_eV_Å": 0, "conduction_spin_splitting_meV": 0, "conduction_spin_splitting_coefficient_α_eV_Å": 0}, "structure": {"cell": {"a": 5.503, "c": 13.16}, "sites": [["La", "6c", 0, 0, 0.2508], ["Zn", "3a", 0, 0, 0], ["Ni", "3b", 0, 0, 0.5], ["O", "18f", 0.0155, 0.4517, 0.2478]], "relaxed_in": "r²SCAN+U (U = 2.4 eV on Ni)", "starting_structure": "a calculated one from the Materials Project"}, "ground_state": {"method": "r²SCAN+U", "program": "dft", "energy_above_hull_meV_per_atom": 2, "magnetic_order": "none"}, "notes_on_the_results": {"notes": ["Without the coupling, neither edge is a threefold level that lies clear of the other bands, so no split-off energy is given."]}, "run_times": {"this_property": ["r²SCAN single point, 2 runs (10 atoms): 7 s (80 k-points) and 12 s (7×7×7 k-mesh) on 4 vCPUs (AMD EPYC).", "r²SCAN single point with band energies, 3 runs (10 atoms, 80 k-points): from 7 s (bands at 15 k-points) to 12 s (bands at 92 k-points) on 4 vCPUs (AMD EPYC), summing to 29 s.", "r²SCAN+SOC single point with band energies (10 atoms, 80 k-points, with a search for the band edges over many further k-points): 8 s on 16 vCPUs (AMD EPYC).", "Together these used 5.3 vCPU-minutes."]}}